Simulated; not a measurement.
{"material": "amorphous SiO₂/largely crystalline HfO₂ with an oxide layer of 50% Ga and 50% Li", "family": "dipole layers between amorphous silica and largely crystalline hafnia", "design": {"dopant": "Li", "codopant": "Ga", "share": 50}, "added_cations_1e14_per_cm2": {"Ga": 3.63, "Li": 3.63}, "method": "Learned potentials made this structure. NEP89 quenched the two films, and PET-MAD relaxed them, and then, with every mass set to 25 u, melted the middle of the stack at 5000 K, held it at 3200 K for 4.5 ps, cooled it to 1400 K in 9 ps and then to 100 K, and relaxed it. r²SCAN at 500 eV (PAW, Γ point, dipole correction) then relaxed it for up to 12 steps, towards 0.12 eV/Å. Atoms tagged 0 stayed where the potentials put them, and those tagged 2 moved as one body. The undoped stacks' and crystalline oxides' values were calculated beforehand in the DFT code, with the same PAW files. A threshold shift is the vacuum step of a blank, which is the same stack with a layer of HfO₂, less this stack's.", "check_against_measurements": "This method missed its check: for six elements, differences between mean shifts were 0.32 V off, where 0.25 was allowed and predicting no change gives 0.44. That supports a large change's direction, and not its size. The other quantities are unchecked. No measured shift was compared for Ga. No measured shift was compared for Li.", "limits": "There is no silicon channel, gate metal or fixed charge, and the layer was put at the interface by hand. The potentials have no explicit long-range electrostatics. PET-MAD's energies favour large dipoles more than r²SCAN's do, so it probably exaggerates differences between layers. The slab's free faces can set its gap. The melt's height is fixed by an assumed volume for each oxide, which the added thickness mostly repeats.", "note": "This is one small glass. Its step scatters from glass to glass by 0.6 to 1.2 V, depending on the layer, so only the mean of many is a prediction. A state's shares are as the DFT code divides it among the atoms, and another division would give other shares.", "zero_of_the_shifts": "The blank only adds HfO₂ to HfO₂, which should shift nothing, yet its vacuum step lies 0.26 ± 0.05 V from that of the stack with no layer, for an unknown cause. So the zero of these shifts is unsure by about that much, and those from the blank were mostly more negative than the measured ones.", "threshold_shift_of_all_cells_V": {"mean": -0.603, "standard_error": 0.082, "cells": 127, "mean_from_the_stack_with_no_layer": -0.336}, "r2SCAN": {"vacuum_step_hafnia_less_silica_eV": -0.986, "slab_gap_eV": 3.993, "highest_filled_state_shares": {"O": 0.95, "Si": 0.0, "Hf": 0.04, "Li": 0.0, "Ga": 0.0}, "lowest_empty_state_shares": {"O": 0.52, "Si": 0.04, "Hf": 0.09, "Li": 0.02, "Ga": 0.33}, "threshold_shift_V": -0.637, "largest_force_left_eV_per_angstrom": 0.076, "dopants": {"Ga": {"effective_coordination_number": 3.92, "oxygen_bond_angstrom": 1.85, "share_of_its_oxygens_on_Si": 0.33, "share_of_its_oxygens_on_Hf": 0.67}, "Li": {"effective_coordination_number": 3.04, "oxygen_bond_angstrom": 1.925, "share_of_its_oxygens_on_Si": 0.54, "share_of_its_oxygens_on_Hf": 0.62}}, "Si_O_Si_bridges": 40, "oxygens_on_one_Si": 16, "O_O_bonds": 0}, "structure_from_the_learned_potentials": {"cell_angstrom": [10.5, 10.5, 28.0], "elements": "O Si O Si O O O Si Si Si Si O O O O O O O Si O O O O O O O O Si Si O O O Si Si Si Si O O O O O Si O Si Si O O Si O O O Si Si Si O O Si O O O O O O O O O O Si Si O O Si O O O O Hf O Hf O Hf O O O O O O O Hf O O O O Hf O Hf Hf Hf Hf Hf O O O O O O O O Hf Hf O O O O O O O O Hf Hf O O Hf O Hf O O Hf O Hf O Hf O O Hf O Hf O Hf Hf O Hf O O O Li O Ga O Li O Ga O Li O Ga O Ga Li O", "tags": "1110001101110111100011001101110100101100111100011110000000010000010000011221121111111212211212212211222212111121112221121222222221121121221211221111111111111111", "positions_angstrom": [[8.59, 4.643, 12.209], [2.045, 2.236, 13.923], [6.175, 2.974, 9.28], [8.991, 2.382, 6.448], [5.299, 9.043, 7.347], [9.316, 6.219, 5.362], [3.408, 0.24, 16.52], [10.02, 0.526, 13.271], [4.609, 7.704, 7.93], [1.757, 3.14, 11.144], [0.679, 9.316, 11.02], [2.462, 1.734, 10.744], [9.418, 9.768, 7.709], [3.056, 0.947, 13.926], [6.986, 5.519, 9.797], [3.963, 5.377, 15.24], [4.447, 5.048, 9.604], [3.86, 3.095, 8.235], [1.38, 1.75, 6.806], [6.755, 5.609, 5.354], [8.125, 7.669, 13.93], [4.699, 7.812, 9.546], [10.026, 8.776, 5.36], [5.055, 3.831, 6.095], [10.333, 10.454, 11.793], [8.044, 1.526, 10.427], [8.08, 2.36, 7.801], [5.558, 5.48, 15.527], [9.935, 4.859, 11.356], [2.686, 6.666, 13.466], [10.437, 7.407, 7.559], [1.823, 9.889, 10.054], [5.292, 5.45, 6.028], [2.692, 6.386, 6.378], [2.534, 0.714, 9.47], [8.342, 5.941, 8.987], [5.866, 4.054, 11.656], [9.605, 5.467, 9.878], [0.071, 2.704, 6.72], [8.96, 0.892, 5.743], [2.089, 4.219, 9.98], [3.255, 10.237, 14.978], [1.22, 8.32, 12.144], [1.169, 6.934, 12.987], [9.948, 10.167, 6.211], [8.339, 5.241, 7.546], [8.464, 3.611, 5.528], [7.277, 1.765, 9.077], [0.584, 5.782, 12.014], [2.372, 3.313, 12.684], [2.035, 9.161, 15.22], [4.161, 2.634, 6.713], [5.199, 0.071, 7.862], [8.218, 5.172, 5.928], [0.951, 0.298, 6.208], [2.693, 2.35, 6.041], [10.4, 7.28, 5.928], [2.547, 5.174, 7.472], [3.906, 0.121, 8.84], [0.319, 6.949, 14.342], [8.208, 7.57, 8.828], [5.4, 6.366, 7.394], [3.919, 6.022, 5.344], [6.625, 0.3, 8.569], [1.715, 1.569, 8.37], [10.176, 8.548, 10.03], [4.995, 1.237, 6.736], [9.597, 8.398, 8.559], [3.162, 4.442, 8.799], [3.12, 7.67, 7.272], [1.366, 6.71, 5.527], [5.852, 4.341, 10.074], [5.749, 4.57, 16.917], [1.931, 9.748, 22.651], [1.932, 6.25, 22.656], [2.564, 4.843, 17.715], [4.288, 4.496, 18.53], [1.929, 2.748, 22.652], [6.365, 8.435, 13.828], [0.264, 6.311, 19.056], [1.498, 3.142, 17.212], [8.188, 8.199, 16.745], [0.326, 2.759, 19.001], [6.348, 9.307, 11.951], [8.516, 1.155, 13.202], [4.336, 4.5, 20.642], [8.261, 6.201, 18.482], [9.585, 4.506, 20.641], [3.082, 7.999, 22.227], [6.613, 5.044, 14.442], [0.294, 9.747, 18.976], [9.589, 7.998, 20.642], [0.13, 3.348, 11.263], [3.078, 0.998, 22.224], [6.856, 1.001, 20.839], [3.45, 7.394, 15.243], [0.496, 9.748, 21.122], [5.746, 6.25, 21.126], [7.034, 9.769, 17.29], [9.355, 7.889, 18.529], [9.582, 1.005, 20.639], [1.611, 4.5, 20.837], [9.622, 9.752, 22.59], [9.62, 2.752, 22.592], [8.402, 0.816, 16.753], [9.624, 6.25, 22.598], [8.308, 9.801, 18.798], [3.048, 7.728, 17.21], [1.647, 9.612, 17.359], [9.462, 4.664, 18.569], [6.86, 4.501, 20.836], [4.979, 6.345, 18.951], [3.134, 2.486, 18.282], [5.952, 6.815, 12.379], [4.332, 1.0, 20.642], [7.183, 6.25, 22.655], [4.373, 9.751, 22.6], [5.542, 9.415, 18.728], [6.794, 2.728, 17.202], [8.327, 1.0, 22.224], [9.943, 9.962, 14.465], [4.373, 6.247, 22.595], [8.332, 7.999, 22.226], [1.616, 7.999, 20.836], [3.078, 4.498, 22.226], [7.18, 2.752, 22.653], [6.863, 7.998, 20.838], [5.742, 2.751, 21.126], [7.182, 9.748, 22.652], [9.659, 1.013, 18.444], [8.377, 2.886, 18.361], [5.744, 9.749, 21.127], [0.235, 8.093, 16.978], [5.825, 0.983, 17.246], [0.493, 2.75, 21.123], [5.541, 2.833, 18.977], [8.33, 4.5, 22.225], [1.607, 0.999, 20.835], [4.211, 0.866, 18.462], [0.495, 6.251, 21.126], [2.998, 9.741, 18.856], [9.55, 8.185, 15.188], [4.338, 8.005, 20.645], [4.37, 2.749, 22.594], [5.55, 7.179, 15.511], [1.38, 6.278, 17.548], [0.563, 1.69, 13.618], [5.776, 7.912, 10.931], [6.882, 9.954, 15.078], [3.16, 4.818, 13.663], [7.025, 2.612, 15.272], [6.868, 5.19, 12.674], [0.754, 0.991, 17.126], [8.425, 2.624, 11.851], [2.126, 3.034, 15.286], [4.166, 8.07, 18.736], [4.345, 9.133, 14.424], [7.78, 1.052, 14.91], [7.624, 0.157, 11.525], [0.016, 4.467, 16.931]]}, "structure_after_r2SCAN": {"cell_angstrom": [10.5, 10.5, 28.0], "elements": "O Si O Si O O O Si Si Si Si O O O O O O O Si O O O O O O O O Si Si O O O Si Si Si Si O O O O O Si O Si Si O O Si O O O Si Si Si O O Si O O O O O O O O O O Si Si O O Si O O O O Hf O Hf O Hf O O O O O O O Hf O O O O Hf O Hf Hf Hf Hf Hf O O O O O O O O Hf Hf O O O O O O O O Hf Hf O O Hf O Hf O O Hf O Hf O Hf O O Hf O Hf O Hf Hf O Hf O O O Li O Ga O Li O Ga O Li O Ga O Ga Li O", "tags": "1110001101110111100011001101110100101100111100011110000000010000010000011221121111111212211212212211222212111121112221121222222221121121221211221111111111111111", "positions_angstrom": [[8.652, 4.629, 12.134], [2.197, 2.276, 13.82], [6.178, 2.956, 9.324], [8.991, 2.382, 6.448], [5.299, 9.043, 7.347], [9.316, 6.219, 5.362], [3.594, 0.284, 16.321], [10.176, 0.58, 13.241], [4.609, 7.704, 7.93], [1.769, 3.115, 11.095], [0.723, 9.295, 10.985], [2.457, 1.693, 10.731], [9.418, 9.768, 7.709], [3.174, 0.966, 13.737], [6.995, 5.508, 9.801], [4.26, 5.442, 15.05], [4.445, 5.026, 9.624], [3.86, 3.095, 8.235], [1.38, 1.75, 6.806], [6.755, 5.609, 5.354], [8.361, 7.82, 13.691], [4.694, 7.798, 9.543], [10.026, 8.776, 5.36], [5.055, 3.831, 6.095], [10.495, 10.495, 11.771], [8.121, 1.524, 10.385], [8.08, 2.36, 7.801], [5.827, 5.597, 15.438], [9.998, 4.849, 11.295], [2.829, 6.636, 13.331], [10.437, 7.407, 7.559], [1.831, 9.836, 9.965], [5.292, 5.45, 6.028], [2.692, 6.386, 6.378], [2.529, 0.692, 9.451], [8.342, 5.941, 8.987], [5.876, 4.094, 11.692], [9.637, 5.47, 9.831], [0.071, 2.704, 6.72], [8.96, 0.892, 5.743], [2.065, 4.196, 9.933], [3.417, 10.262, 14.788], [1.29, 8.278, 12.07], [1.297, 6.88, 12.9], [9.948, 10.167, 6.211], [8.339, 5.241, 7.546], [8.464, 3.611, 5.528], [7.286, 1.759, 9.077], [0.674, 5.747, 11.927], [2.463, 3.354, 12.577], [2.21, 9.176, 15.038], [4.161, 2.634, 6.713], [5.199, 0.071, 7.862], [8.218, 5.172, 5.928], [0.951, 0.298, 6.208], [2.693, 2.35, 6.041], [10.4, 7.28, 5.928], [2.547, 5.174, 7.472], [3.906, 0.121, 8.84], [0.481, 6.879, 14.274], [8.208, 7.57, 8.828], [5.4, 6.366, 7.394], [3.919, 6.022, 5.344], [6.625, 0.3, 8.569], [1.715, 1.569, 8.37], [10.143, 8.573, 10.041], [4.995, 1.237, 6.736], [9.597, 8.398, 8.559], [3.162, 4.442, 8.799], [3.12, 7.67, 7.272], [1.366, 6.71, 5.527], [5.856, 4.335, 10.101], [5.98, 4.67, 16.808], [2.131, 9.82, 22.472], [2.132, 6.322, 22.476], [2.774, 4.918, 17.545], [4.491, 4.567, 18.364], [2.129, 2.819, 22.472], [6.563, 8.49, 13.716], [0.47, 6.381, 18.875], [1.712, 3.221, 17.059], [8.385, 8.273, 16.571], [0.537, 2.833, 18.821], [6.465, 9.325, 11.831], [8.667, 1.188, 13.126], [4.536, 4.572, 20.462], [8.472, 6.27, 18.28], [9.786, 4.578, 20.461], [3.282, 8.07, 22.048], [6.978, 5.231, 14.42], [0.5, 9.817, 18.798], [9.789, 8.07, 20.463], [0.146, 3.316, 11.22], [3.278, 1.07, 22.045], [7.057, 1.072, 20.659], [3.645, 7.432, 15.067], [0.696, 9.82, 20.942], [5.947, 6.322, 20.947], [7.222, 9.833, 17.132], [9.562, 7.955, 18.359], [9.782, 1.076, 20.46], [1.811, 4.572, 20.658], [9.822, 9.824, 22.41], [9.82, 2.824, 22.412], [8.543, 0.949, 16.585], [9.824, 6.322, 22.418], [8.516, 9.889, 18.61], [3.249, 7.784, 17.024], [1.831, 9.671, 17.182], [9.672, 4.737, 18.387], [7.061, 4.573, 20.656], [5.168, 6.421, 18.774], [3.346, 2.557, 18.12], [6.034, 6.84, 12.341], [4.532, 1.071, 20.462], [7.383, 6.321, 22.475], [4.573, 9.823, 22.42], [5.74, 9.47, 18.558], [6.974, 2.792, 17.063], [8.528, 1.072, 22.044], [10.142, 10.0, 14.413], [4.573, 6.319, 22.416], [8.532, 8.071, 22.046], [1.816, 8.071, 20.656], [3.278, 4.569, 22.046], [7.38, 2.824, 22.473], [7.063, 8.07, 20.658], [5.943, 2.823, 20.946], [7.382, 9.82, 22.473], [9.852, 1.094, 18.258], [8.58, 2.969, 18.192], [5.944, 9.82, 20.947], [0.441, 8.146, 16.821], [6.013, 1.04, 17.111], [0.693, 2.822, 20.943], [5.747, 2.906, 18.805], [8.53, 4.572, 22.046], [1.807, 1.071, 20.656], [4.392, 0.922, 18.287], [0.695, 6.323, 20.946], [3.195, 9.794, 18.673], [9.746, 8.197, 15.042], [4.538, 8.077, 20.465], [4.57, 2.821, 22.414], [5.756, 7.296, 15.427], [1.558, 6.333, 17.345], [0.682, 1.774, 13.605], [5.811, 7.923, 10.892], [7.013, 10.028, 14.944], [3.402, 4.81, 13.537], [7.03, 2.69, 15.105], [6.97, 5.218, 12.627], [0.938, 1.055, 16.948], [8.574, 2.62, 11.785], [2.402, 3.091, 15.156], [4.357, 8.131, 18.555], [4.507, 9.166, 14.221], [7.847, 1.159, 14.777], [7.763, 0.151, 11.478], [0.232, 4.533, 16.748]]}, "run_times": ["melt and quench of 2 cells with the learned potential PET-MAD, 64 runs (160 atoms): 3,092 to 6,317 s each on 4 vCPUs (AMD EPYC, Intel Xeon).", "r²SCAN relaxation, 128 runs (160 atoms): 94 to 675 s each on 16 vCPUs (AMD EPYC, Intel Xeon).", "HSE06 single point, 4 runs (160 atoms): 408 to 799 s each on 16 vCPUs (AMD EPYC, Intel Xeon)."]}